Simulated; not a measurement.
{"formula": "C4H3BrN2O", "space_group": "P2_1/c", "property": "orbital make-up of the electronic states", "method": {"name": "r²SCAN+rVV10, with Löwdin's projections of the states", "program": "our DFT code", "known_error": "In our tests on 61 crystals, our DFT code and VASP agreed within 0.05 eV on a centre and 1 point on a share nine times in ten, but another choice of orbitals often changes a share by 10 to 60% of itself, and typically moves a centre by 0.1 eV, or by 0.3 for an early metal's d and 0.7 for a metal's p."}, "notes": ["Our DFT code projects the states on free atoms' orbitals, made orthogonal by Löwdin's method, and our own script averages over energy, so counts and shares are approximate.", "A shell's centre is the mean energy of the middle 80% of its filled states, over all its element's atoms, and its marks are the means around their 10% and 90% points. Its count includes its share of the bonds, so a formally empty shell has one too.", "Energies are from the valence-band top, and states are counted down to −12 eV. A shell may have gaps between its marks, so its centre is a mean and needn't be a level. Weight in a distant band can pull a mark far out, and the centre too.", "The shares of the highest filled and the lowest empty state are means over any states that are degenerate with them. Those within 0.3 eV can differ, since a flatter band nearby can outweigh that state.", "The rest of the states lies in shells that aren't named, such as most elements' outer s, or in no orbital, as between the atoms.", "These states are calculated without spin–orbit coupling, which would split Br 4p.", "The remaining notes are on the crystal's structure and ground state.", "In a crystal of molecules, the gap in r²SCAN+rVV10 was typically 35 to 45% narrower than by G₀W₀ in our tests."], "caution": "Some of these results are doubtful; see the notes after them.", "values": {"filled_shells": {"C 2p": {"electrons_per_atom": 2.3, "centre_eV": -5.85, "lower_mark_eV": -9.5, "upper_mark_eV": -2.0}, "H 1s": {"electrons_per_atom": 0.6, "centre_eV": -6.78, "lower_mark_eV": -9.5, "upper_mark_eV": -3.5}, "O 2p": {"electrons_per_atom": 4.7, "centre_eV": -3.02, "lower_mark_eV": -6.5, "upper_mark_eV": -0.8}, "N 2p": {"electrons_per_atom": 3.5, "centre_eV": -5.17, "lower_mark_eV": -10.2, "upper_mark_eV": -1.1}, "Br 4p": {"electrons_per_atom": 5.0, "centre_eV": -2.6, "lower_mark_eV": -5.6, "upper_mark_eV": -0.8}}, "shares_within_0.3_eV_of_the_valence_band_top_percent": {"Br 4p": 31, "C 2p": 30, "N 2p": 19, "O 2p": 18, "the rest": 1}, "shares_within_0.3_eV_of_the_conduction_band_bottom_percent": {"C 2p": 63, "N 2p": 31, "O 2p": 1, "the rest": 4}, "shares_of_the_highest_filled_state_percent": {"Br 4p": 32, "C 2p": 29, "O 2p": 20, "N 2p": 18, "the rest": 1}, "shares_of_the_lowest_empty_state_percent": {"C 2p": 62, "N 2p": 32, "O 2p": 1, "the rest": 5}}, "structure": {"cell": {"a": 3.837, "b": 17.168, "c": 7.757, "beta": 105.06}, "sites": [["C", "4e", 0.0448, 0.0897, 0.2446], ["C", "4e", 0.1701, 0.2489, 0.2668], ["C", "4e", 0.1582, 0.6385, 0.3829], ["C", "4e", 0.3129, 0.1238, 0.3817], ["H", "4e", 0.2736, 0.7524, 0.4592], ["H", "4e", 0.3747, 0.6199, 0.4955], ["H", "4e", 0.4802, 0.088, 0.4869], ["O", "4e", 0.2144, 0.1801, 0.7737], ["N", "4e", 0.0965, 0.7152, 0.369], ["N", "4e", 0.3776, 0.1992, 0.3906], ["Br", "4e", 0.0451, 0.0182, 0.7603]], "relaxed_in": "r²SCAN+rVV10", "starting_structure": "a measured one from the Crystallography Open Database"}, "ground_state": {"method": "r²SCAN+rVV10", "program": "our DFT code", "energy_above_hull_meV_per_atom": 261, "magnetic_order": "none"}, "notes_on_the_results": {"notes": ["What a shell has below the lowest energy that is counted, as in the 2s bands of N, O and F, is left out, so its count can be short. That limit may run through a band here, so the marks and centres of N 2p may depend on it.", "The remaining notes are on the crystal's structure and ground state.", "Its volume ends 6% smaller than in the measured structure from which it began. The calculation leaves out thermal and zero-point expansion."]}, "run_times": {"this_property": ["Our DFT code, r²SCAN+rVV10 single point with density of states (44 atoms, 84 k-points, 480-point k-mesh for the density of states): 2.3 min on 16 vCPUs (Intel Xeon)."]}}